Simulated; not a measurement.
{"step": "CH3C(O)2CHC(CH3)O* → CH3C(O)2CHC(CH2)O* + H*", "face": "Ru(10-11)", "about": "Part of a network of reactions for the thermal atomic layer deposition of Ru on itself. The slab was cut from the crystal at rev-vdW-DF2's lattice (a = 2.711, c = 4.276 Å), and is 6.5 Å thick, with its lowest 50% of atoms held. In rev-vdW-DF2 its surface energy is 10% above that of the lowest face that was tried, (0001). In rev-vdW-DF2's tests of this slab with Cl, CO and an adatom, a finer k-mesh than the energies' moved an energy of adsorption by up to 0.02 eV (1.0%), a wider cell (where the site was the same) by 0.008 eV (0.4%), and more held layers by 0.09 eV (4.8%), where the percentages are of those energies' mean size.", "method": "Plane-wave PAW DFT in our DFT code. rev-vdW-DF2 made the structures and vibrations, from starts that learned potentials proposed, and r²SCAN+rVV10, optB88-vdW and RPBE are single points on those structures. optB88-vdW is close kin to rev-vdW-DF2, so their agreement shows little, and RPBE has no dispersion, so it binds large fragments too weakly. A star marks what is adsorbed. Each fragment is alone in its cell on a clean face, where a film that grows is crowded and rough. Energies are electronic, with no zero-point energy unless they say so. The slab is Ru56, with its lowest 28 atoms held, in a cell of 0.93 nm² by 25 Å, with a dipole correction. Its k-mesh is 2×2 shifted for structures and 3×3 for energies, which are extrapolated from a Gaussian smearing of 0.2 eV. Each energy had a search for lower electronic states. rev-vdW-DF2's also tested for a magnet, and the other methods have spin only where it found one. Wavenumbers are with the slab held still, so by the reduced mass the stretch of a bond to one of its atoms is too low, by up to about half where that atom is much the lighter. Reactants and products are each at their lowest found, and apart, from runs that aren't among those timed here. Atoms count as bonded within 1.22 times the sum of their covalent radii plus 0.1 Å, and hollows of different stacking aren't told apart.", "search": "The learned potential PET-MAD began 18 scans and 40 guesses with the bonds half made, and refined the lowest, which it also tried at 24 other places. Another learned potential climbed from 32 copies of the lowest tops. DFT tried 4 of the lowest paths, and a lower one may exist. Moves between sites and conformers are taken to be faster than the step. One calculator jumped between all these structures, which is the likely cause of any warning on its trajectory's energy.", "known_errors": ["Against 15 barriers of small molecules on Ru, Rh, Ir and NiAl, derived from measurements (three are those of functionals that match molecular beams, one of them RPBE), the mean absolute error was 0.41 eV (46% of the mean size) in rev-vdW-DF2, 0.50 (55%) in r²SCAN+rVV10, 0.35 (39%) in optB88-vdW and 0.16 (18%) in RPBE. On average rev-vdW-DF2 put the 7 from the gas 0.56 eV (77%) too low, the 5 splittings on the surface 0.29 eV (31%) too low and the 3 recombinations 0.28 eV (22%) too high. In rev-vdW-DF2, 29 differences between them of over 0.2 eV (0.87 on average) were 58% off, and 86% had the right sign. So rev-vdW-DF2 missed our pass mark (0.2 eV and 25%, with differences under 50% off and 85% right in sign). RPBE met it. Trends between faces are barely tested. No measured case had a halogen, a precursor or a large ligand, or was on Mo or a silicide.", "A random 162 steps were searched again on PET-MAD alone, about three times as hard and from another seed. In rev-vdW-DF2 its top was over 0.1 eV lower (about 14% of a typical barrier) in 24, and that much higher in 11. Only 10 of the lower ones were converged saddles that lead to the products, and those were at most 0.5 eV lower.", "As a test of the program alone, VASP made r²SCAN+rVV10 single points on the same structures for 1099 steps of smaller fragments without spin. Its barriers differed from our DFT code's by a mean 0.004 eV (0.6% of their mean size), and by at most 0.03."], "outcome": "The top is a saddle that was converged on DFT's forces, with a negative curvature along its mode. DFT relaxations from its two sides gave the structures before and after it. Those could stop at 0.05 eV/Å, so either may be a shelf and no true minimum.", "top_above_the_reactants_eV": {"rev-vdW-DF2": 0.28, "r²SCAN+rVV10": 0.28, "optB88-vdW": 0.35, "RPBE": 0.37, "range": "0.09 eV, 28% of their mean size (0.07 eV without RPBE)"}, "reaction_energy_eV": {"rev-vdW-DF2": -0.5, "r²SCAN+rVV10": -0.6, "optB88-vdW": -0.45, "RPBE": -0.44, "range": "0.16 eV, 32% of their mean size (0.15 eV without RPBE)", "signs": "agree"}, "rates": {"about": "By transition-state theory, at kT/h over the highest in free energy of the top and the two sides, with no tunnelling, diffusion or count of equivalent paths. Where two fragments meet, a constant is per site, and is to be multiplied by both coverages. The adsorbate's atoms vibrate harmonically on a rigid slab, with imaginary modes and those under 50 cm⁻¹ raised to that, which understates the entropy of what is loosely bound.", "°C": [200, 300, 400], "forward": {"rev-vdW-DF2_zero_point_change_to_the_top_eV": -0.14, "rev-vdW-DF2_prefactor_over_the_top_at_300_°C_per_s": "7.4e+12", "log10_rate_constant_per_s": {"rev-vdW-DF2": [11.3, 11.6, 11.9], "r²SCAN+rVV10": [11.3, 11.6, 11.9], "optB88-vdW": [10.6, 11.0, 11.3], "RPBE": [10.4, 10.9, 11.2], "range": [0.9, 0.7, 0.7], "range_without_RPBE": [0.7, 0.6, 0.6]}}, "backward": {"rev-vdW-DF2_zero_point_change_to_the_top_eV": -0.02, "rev-vdW-DF2_prefactor_over_the_top_at_300_°C_per_s": "1.4e+13", "log10_rate_constant_per_s": {"rev-vdW-DF2": [4.9, 6.4, 7.4], "r²SCAN+rVV10": [3.9, 5.6, 6.7], "optB88-vdW": [4.7, 6.3, 7.3], "RPBE": [4.6, 6.1, 7.2], "range": [1.0, 0.8, 0.7], "range_without_RPBE": [1.0, 0.8, 0.7]}}}, "in_rev-vdW-DF2": {"apart": {"CH3C(O)2CHC(CH3)O*": "C to 1 Ru (×2); O to 2 Ru (×3)", "CH3C(O)2CHC(CH2)O*": "C to 1 Ru (×2); O to 1 Ru; O to 2 Ru (×2)", "H*": "H to 3 Ru"}, "along_the_path": {"before": {"eV_against_the_top_on_the_structures_mesh": -0.08, "parting_C1–H4_Å": 1.19, "bonded": "C to 1 Ru (×3); H to 1 Ru; O to 1 Ru (×2); O to 2 Ru"}, "top": {"eV_against_the_top_on_the_structures_mesh": 0.0, "parting_C1–H4_Å": 1.45, "bonded": "C to 1 Ru (×3); H to 1 Ru; O to 1 Ru (×2); O to 2 Ru"}, "after": {"eV_against_the_top_on_the_structures_mesh": -0.57, "parting_C1–H4_Å": 2.68, "bonded": "C to 1 Ru (×2); H to 2 Ru; O to 1 Ru (×2); O to 2 Ru"}}, "at_the_top": {"bonds_to_the_slab_Å": {"C1–Ru(s)": [2.29], "H4–Ru(s)": [1.7], "C5–Ru(s)": [2.44], "O6–Ru(s)": [2.0], "C7–Ru(s)": [2.14], "O14–Ru(s)": [2.05, 2.08], "O15–Ru(s)": [2.01]}, "own_bonds_Å": {"C1–C5": 1.46, "C5–O6": 1.34, "C5–C7": 1.47, "C7–C9": 1.53, "C9–C10": 1.53, "C9–O14": 1.5, "C9–O15": 1.38}, "bader_charge_e": -1.5, "bader_charges_e": {"C1": -0.11, "C5": 0.56, "O6": -1.02, "C7": -0.14, "C9": 0.91, "C10": 0.03, "O14": -0.92, "O15": -1.02}, "work_function_eV": {"clean": 5.2, "with_it": 4.62}, "d_band_centre_of_the_bonded_atoms_when_clean_eV": -1.38, "largest_move_of_a_slab_atom_Å": 0.12, "wavenumbers_cm-1": "798i 115 127 143 202 218 233 262 317 323 338 379 408 427 468 519 531 572 612 646 663 795 870 884 906 941 1026 1060 1088 1110 1154 1206 1247 1313 1344 1380 1423 1428 1749 2953 2988 3001 3027 3038 3085", "structure_Å": "C1 0.00 0.00 2.37; H2 0.95 -0.31 2.81; H3 -0.53 0.78 2.92; H4 0.46 1.01 1.44; C5 -0.83 -1.14 2.00; O6 -0.26 -2.35 2.02; C7 -2.29 -1.12 1.83; H8 -2.74 -2.04 2.23; C9 -3.10 0.13 2.19; C10 -3.42 0.25 3.67; H11 -3.99 -0.63 4.01; H12 -2.49 0.31 4.26; H13 -4.01 1.16 3.84; O14 -4.44 0.00 1.51; O15 -2.50 1.28 1.74; Ru(s) 0.10 0.05 0.08; Ru(s) 0.09 -2.71 0.08; Ru(s) -2.22 -1.35 -0.30; Ru(s) -4.88 1.44 0.08; Ru(s) -4.86 -1.38 0.06; Ru(s) -2.22 1.40 -0.24"}}, "run_times": ["a search for a fragment's poses with the learned potential PET-MAD (71 atoms): 432 s on 16 vCPUs (AMD EPYC).", "a search for a step's saddles with the learned potential PET-MAD (71 atoms): 335 s on 16 vCPUs (AMD EPYC).", "rev-vdW-DF2 search for a saddle and its ends in our DFT code, with the learned potential PET-MAD choosing the steps, 2 runs (71 atoms): 541 to 1,654 s each on 16 vCPUs (Intel Xeon).", "rev-vdW-DF2 relaxation of a slab in our DFT code (56 atoms): 27 s on 16 vCPUs (AMD EPYC).", "rev-vdW-DF2 single point on a slab in our DFT code, with a search for lower electronic states, 3 runs (56 to 71 atoms): 19 to 386 s each on 16 vCPUs (AMD EPYC).", "r²SCAN+rVV10 single point on a slab in our DFT code, with a search for lower electronic states, 2 runs (56 to 71 atoms): 107 to 159 s each on 16 vCPUs (AMD EPYC).", "optB88-vdW single point on a slab in our DFT code, with a search for lower electronic states, 2 runs (56 to 71 atoms): 68 s each on 16 vCPUs (Intel Xeon).", "RPBE single point on a slab in our DFT code, with a search for lower electronic states, 2 runs (56 to 71 atoms): 29 to 98 s each on 16 vCPUs (AMD EPYC, Intel Xeon).", "searches for saddles and their ends with a learned potential, and not DFT (71 atoms): 19 s on one shared H100.", "rev-vdW-DF2 force constants of an adsorbate by finite differences in our DFT code, 3 runs (71 atoms): 418 to 560 s each on 16 vCPUs (AMD EPYC, Intel Xeon)."]}